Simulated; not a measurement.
{"formula": "La2B5", "space_group": "C2/c", "property": "electric field gradients and quadrupole couplings", "method": {"name": "r²SCAN", "program": "dft", "known_error": "In our tests on 74 crystals, none a known magnet or with a U, 83 quadrupole couplings lay typically 10% from the measured ones, but small ones can be far off, and in four salts with nearly degenerate d orbitals Fe's Mössbauer splittings were mostly 1.6 to 3 times too large."}, "notes": ["The gradients are for atoms at rest. Vzz is the tensor's principal value of largest size. A coupling is the size of eQVzz/h, for the isotope's tabulated quadrupole moment Q (Stone, IAEA, INDC(NDS)-0833, 2021). A site's number counts its element's sites in the structure's order.", "The gradients are those of the magnetic state, whose order, uneven filling of the orbitals or slight distortion can give a site a gradient or an asymmetry that the structure's symmetry forbids. Where it makes a site's atoms differ, the largest is given. An NQR line leaves out the hyperfine field of that order, which would split it."], "caution": "Some of these results are doubtful; see the notes after them.", "values": {"sites": {"La1": {"Vzz_1e21_V_per_m2": -15.0, "asymmetry": 0.91, "isotope": "139La", "quadrupole_coupling_size_MHz": 74.5, "highest_NQR_line_MHz": 14.5}, "La2": {"Vzz_1e21_V_per_m2": -15.2, "asymmetry": 0.43, "isotope": "139La", "quadrupole_coupling_size_MHz": 75.7, "highest_NQR_line_MHz": 15.9}, "B1": {"Vzz_1e21_V_per_m2": -1.89, "asymmetry": 0.19, "Vzz_axis": "at 17° to its shortest bond (to B)", "isotope": "11B", "quadrupole_coupling_size_MHz": 1.85, "highest_NQR_line_MHz": 0.932}, "B2": {"Vzz_1e21_V_per_m2": -0.62, "asymmetry": 0.18, "Vzz_axis": "at 13° to its shortest bond (to B)", "isotope": "11B", "quadrupole_coupling_size_MHz": 0.606, "highest_NQR_line_MHz": 0.305}, "B3": {"Vzz_1e21_V_per_m2": -0.45, "asymmetry": 0.12, "Vzz_axis": "towards a neighbouring B", "isotope": "11B", "quadrupole_coupling_size_MHz": 0.444, "highest_NQR_line_MHz": 0.222}, "B4": {"Vzz_1e21_V_per_m2": -0.53, "asymmetry": 0.36, "Vzz_axis": "at 30° to its shortest bond (to B)", "isotope": "11B", "quadrupole_coupling_size_MHz": 0.52, "highest_NQR_line_MHz": 0.265}, "B5": {"Vzz_1e21_V_per_m2": -0.47, "asymmetry": 0.29, "Vzz_axis": "towards a neighbouring B", "isotope": "11B", "quadrupole_coupling_size_MHz": 0.466, "highest_NQR_line_MHz": 0.236}}}, "structure": {"cell": {"a": 15.645, "b": 7.414, "c": 7.442, "beta": 111.13}, "sites": [["La", "8f", 0.1185, 0.0647, 0.2166], ["La", "8f", 0.1173, 0.4273, 0.5837], ["B", "8f", 0.0462, 0.2468, 0.8407], ["B", "8f", 0.1615, 0.25, 0.9334], ["B", "8f", 0.249, 0.2909, 0.169], ["B", "8f", 0.2497, 0.3451, 0.4045], ["B", "8f", 0.2499, 0.4199, 0.9586]], "relaxed_in": "r²SCAN", "starting_structure": "a guess, made by putting other elements into another crystal's structure, and relaxing or resizing it with learned potentials"}, "ground_state": {"method": "r²SCAN", "program": "dft", "energy_above_hull_meV_per_atom": 6, "magnetic_order": "ferromagnetic", "kind_of_order_is_decided_in_this_method": false}, "notes_on_the_results": {"notes": ["By Löwdin's projections, B1's p orbital along the axis of Vzz holds 0.96 electrons, and the two across it 0.81 each on average; B2's p orbital along the axis of Vzz holds 0.87 electrons, and the two across it 0.80 each on average; B4's p orbital along the axis of Vzz holds 0.85 electrons, and the two across it 0.83 each on average. These counts move charge from anions to cations, so they compare only between sites with like neighbours, and to about 0.03 electron. In our tests an imbalance of under 0.2 electron followed the gradient poorly.", "At La1 and La2, a coarser mesh of k-points may change the gradient by up to a quarter, or by 0.04 × 10²¹ V/m² where it is small.", "Where the asymmetry is near 1, Vzz's sign and axis say little.", "The remaining notes are on the crystal's structure and ground state.", "The magnetic order is undecided, since a rougher run with opposed spins, which are slight within the atomic spheres, ended near or below parallel spins and wasn't followed up. DFT often gives a metal weak moments that the real one lacks, so this one's may not be real."]}, "run_times": {"this_property": ["r²SCAN single point with electric field gradients, 2 runs (28 atoms, spin-polarised): 55 s (147 k-points) and 80 s (245 k-points) on 16 vCPUs (AMD EPYC).", "r²SCAN single point (28 atoms, 245 k-points, spin-polarised): 1.9 min on 16 vCPUs (AMD EPYC).", "Together these used 67 vCPU-minutes."]}}